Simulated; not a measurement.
{"formula": "Sr4BiTe3", "space_group": "Pm-3m", "property": "Bader charges", "method": {"name": "r²SCAN+rVV10, with Bader's analysis of the density", "program": "our DFT code", "known_error": "In our tests on over 100 crystals, our DFT code's and VASP's mean charges of an element differed by 0.01 e in the median, and by about 0.3 e at most, in perchlorates, where our DFT code's match a calculation with all the electrons."}, "notes": ["Sites are numbered by element in the order of the structure's list, and are given only where an element's atoms differ by 0.05 e or more.", "A Bader charge is not an oxidation state: in a salt it's usually smaller, and in an alloy it also counts how the atoms share the space.", "Our own script averages the atoms' charges, and gives any maximum of the density on a bond between two like atoms of a non-metal or metalloid to those atoms.", "Electrons between the atoms, as in an electride, count as an atom's unless the density has a maximum there.", "The values leave out spin–orbit coupling."], "caution": "The crystal's structure or ground state is in some doubt; see the notes after the results.", "values": {"mean_charges_e": {"Sr": 1.45, "Bi": -1.42, "Te": -1.46}, "charges_of_unlike_sites_e": {"Sr1": 1.49, "Sr2": 1.43}, "mean_basin_volumes_Å3": {"Sr": 20.9, "Bi": 55.7, "Te": 53.5}}, "structure": {"cell": {"a": 6.694}, "sites": [["Sr", "1a", 0, 0, 0], ["Sr", "3c", 0, 0.5, 0.5], ["Bi", "1b", 0.5, 0.5, 0.5], ["Te", "3d", 0.5, 0, 0]], "relaxed_in": "r²SCAN+rVV10", "starting_structure": "a calculated one from the Alexandria database"}, "ground_state": {"method": "r²SCAN+rVV10", "program": "our DFT code", "energy_above_hull_meV_per_atom": 105, "magnetic_order": "ferromagnetic", "kind_of_order_is_decided_in_this_method": false}, "notes_on_the_results": {"notes": ["The remaining notes are on the crystal's structure and ground state.", "The magnetic order is undecided, since the lowest states are too close to rank with confidence. DFT often gives a metal weak moments that the real one lacks, so this one's may not be real.", "Spin–orbit coupling takes the ground state's density of states at the Fermi level from 0.55 to 0.36 per eV per atom. So large a change may come from a sharp peak, and is then unreliable."]}, "run_times": {"this_property": ["Our DFT code, r²SCAN+rVV10 single point with Bader charges (8 atoms, 500 k-points, spin-polarised): 14 s on 16 vCPUs (Intel Xeon)."]}}